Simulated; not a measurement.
{"material": "amorphous SiO₂/largely crystalline HfO₂ with an oxide layer of 75% Ca and 25% Zr", "family": "dipole layers between amorphous silica and largely crystalline hafnia", "design": {"dopant": "Ca", "codopant": "Zr", "share": 25}, "added_cations_1e14_per_cm2": {"Ca": 5.44, "Zr": 1.81}, "method": "Learned potentials made this structure. NEP89 quenched the two films, and PET-MAD relaxed them, and then, with every mass set to 25 u, melted the middle of the stack at 5000 K, held it at 3200 K for 4.5 ps, cooled it to 1400 K in 9 ps and then to 100 K, and relaxed it. r²SCAN at 500 eV (PAW, Γ point, dipole correction) then relaxed it for up to 12 steps, towards 0.12 eV/Å. Atoms tagged 0 stayed where the potentials put them, and those tagged 2 moved as one body. The undoped stacks' and crystalline oxides' values were calculated beforehand in the DFT code, with the same PAW files. A threshold shift is the vacuum step of a blank, which is the same stack with a layer of HfO₂, less this stack's.", "check_against_measurements": "This method missed its check: for six elements, differences between mean shifts were 0.32 V off, where 0.25 was allowed and predicting no change gives 0.44. That supports a large change's direction, and not its size. The other quantities are unchecked. No measured shift was compared for Ca. No measured shift was compared for Zr.", "limits": "There is no silicon channel, gate metal or fixed charge, and the layer was put at the interface by hand. The potentials have no explicit long-range electrostatics. PET-MAD's energies favour large dipoles more than r²SCAN's do, so it probably exaggerates differences between layers. The slab's free faces can set its gap. The melt's height is fixed by an assumed volume for each oxide, which the added thickness mostly repeats.", "note": "This is one small glass. Its step scatters from glass to glass by 0.6 to 1.2 V, depending on the layer, so only the mean of many is a prediction. A state's shares are as the DFT code divides it among the atoms, and another division would give other shares.", "zero_of_the_shifts": "The blank only adds HfO₂ to HfO₂, which should shift nothing, yet its vacuum step lies 0.26 ± 0.05 V from that of the stack with no layer, for an unknown cause. So the zero of these shifts is unsure by about that much, and those from the blank were mostly more negative than the measured ones.", "threshold_shift_of_all_cells_V": {"mean": -0.646, "standard_error": 0.07, "cells": 127, "mean_from_the_stack_with_no_layer": -0.382}, "r2SCAN": {"vacuum_step_hafnia_less_silica_eV": -2.264, "slab_gap_eV": 3.471, "highest_filled_state_shares": {"Si": 0.04, "O": 0.94, "Hf": 0.0, "Ca": 0.02, "Zr": 0.0}, "lowest_empty_state_shares": {"Si": 0.0, "O": 0.39, "Hf": 0.6, "Ca": 0.0, "Zr": 0.0}, "threshold_shift_V": 0.242, "largest_force_left_eV_per_angstrom": 0.111, "dopants": {"Ca": {"effective_coordination_number": 4.76, "oxygen_bond_angstrom": 2.359, "share_of_its_oxygens_on_Si": 0.64, "share_of_its_oxygens_on_Hf": 0.52}, "Zr": {"effective_coordination_number": 5.15, "oxygen_bond_angstrom": 2.084, "share_of_its_oxygens_on_Si": 0.4, "share_of_its_oxygens_on_Hf": 0.5}}, "Si_O_Si_bridges": 40, "oxygens_on_one_Si": 16, "O_O_bonds": 0}, "structure_from_the_learned_potentials": {"cell_angstrom": [10.5, 10.5, 29.0], "elements": "Si O Si O Si O Si Si O O O Si O Si O O O Si O O O O Si O Si O O O O Si O O O O O O Si Si Si Si Si O O O O O Si O O O O O O O O O Si O O O Si Si O O O Si O Si O O Si Si O O Hf Hf O O Hf O Hf O O O O Hf Hf O Hf O Hf O O Hf O O O O O Hf O Hf O O O O Hf O O O O Hf O O Hf O O Hf Hf O O Hf O Hf Hf O Hf O O O Hf O O O Hf O O O O O O Hf Hf O O Ca Ca O Zr O Ca Ca O O O O O Ca Zr O Ca O", "tags": "010100001111110111111101100110010010111010000111100000100001010011010010121221122121122112221112211121211111221211112211122212121221221222121222111111111111111111", "positions_angstrom": [[3.743, 9.258, 7.378], [4.427, 4.529, 10.735], [0.996, 9.025, 6.537], [4.577, 1.868, 11.126], [5.669, 6.847, 7.544], [3.729, 0.395, 7.592], [1.188, 6.043, 6.217], [9.689, 3.949, 5.986], [9.729, 10.468, 15.25], [0.535, 2.013, 11.22], [7.884, 6.4, 13.341], [8.726, 1.336, 9.456], [1.256, 7.986, 10.501], [1.239, 3.452, 10.767], [6.398, 7.084, 8.97], [2.847, 4.986, 14.929], [4.909, 0.022, 12.87], [7.948, 3.661, 11.374], [0.28, 4.485, 9.974], [8.783, 0.232, 10.584], [7.061, 2.729, 12.353], [1.784, 4.259, 12.081], [3.985, 4.706, 6.339], [9.105, 4.26, 12.419], [4.078, 1.466, 12.613], [5.349, 4.508, 5.413], [6.988, 3.467, 7.247], [8.61, 2.829, 10.156], [2.508, 1.034, 12.513], [10.188, 5.199, 8.652], [9.614, 4.097, 7.613], [0.47, 2.136, 17.524], [8.946, 6.193, 8.936], [3.477, 3.138, 6.577], [0.73, 9.86, 12.341], [4.702, 2.614, 8.659], [4.706, 9.33, 13.985], [8.403, 7.755, 12.467], [4.118, 3.117, 10.101], [4.295, 1.884, 7.274], [8.895, 5.133, 13.764], [2.595, 9.152, 6.229], [4.532, 5.652, 7.589], [8.241, 4.316, 5.281], [0.747, 9.041, 8.148], [2.486, 2.982, 9.868], [0.949, 8.192, 12.102], [7.786, 7.599, 10.989], [2.079, 7.463, 12.905], [8.18, 1.117, 6.242], [0.695, 7.567, 5.87], [9.844, 1.242, 8.252], [0.072, 10.287, 6.049], [0.232, 5.026, 5.4], [1.872, 10.492, 10.068], [2.716, 5.594, 5.814], [6.854, 4.629, 6.095], [5.634, 1.477, 6.462], [7.288, 1.22, 8.653], [4.266, 2.43, 13.835], [9.772, 1.103, 6.6], [0.971, 0.651, 17.87], [5.046, 8.304, 7.042], [3.22, 8.6, 8.771], [7.318, 5.023, 10.665], [7.607, 6.416, 9.866], [6.85, 6.189, 6.605], [1.764, 9.019, 9.384], [0.929, 5.877, 7.828], [10.278, 2.436, 5.802], [1.336, 0.614, 11.447], [7.044, 1.832, 7.157], [7.233, 1.271, 19.051], [3.06, 3.088, 21.707], [6.209, 0.697, 17.408], [1.811, 6.58, 23.293], [5.914, 4.835, 23.717], [2.767, 6.803, 17.416], [3.446, 10.25, 19.599], [0.664, 4.831, 23.719], [1.812, 3.082, 23.293], [1.953, 0.938, 19.181], [8.309, 3.082, 21.707], [4.486, 1.515, 19.954], [7.266, 1.082, 15.744], [9.723, 8.33, 22.189], [7.061, 3.083, 23.293], [5.586, 5.215, 15.125], [3.967, 5.41, 16.492], [0.667, 8.331, 23.713], [4.474, 8.334, 22.189], [5.588, 10.084, 21.903], [1.861, 10.332, 16.765], [8.263, 5.602, 16.914], [2.424, 8.662, 18.966], [0.666, 1.333, 23.716], [8.308, 6.586, 21.706], [9.546, 1.447, 20.087], [9.983, 7.595, 12.414], [6.157, 6.239, 19.659], [3.107, 4.836, 23.665], [9.947, 6.49, 19.35], [0.337, 6.579, 21.903], [4.324, 5.145, 20.107], [4.758, 7.944, 19.994], [10.037, 6.131, 17.415], [8.727, 10.166, 19.376], [9.558, 8.362, 20.062], [0.339, 3.083, 21.903], [3.058, 10.082, 21.705], [4.595, 7.41, 16.023], [9.724, 4.831, 22.19], [3.27, 4.052, 17.981], [7.805, 7.388, 15.879], [4.844, 3.344, 18.998], [7.641, 9.677, 17.643], [8.358, 1.336, 23.665], [1.81, 10.081, 23.29], [3.233, 8.756, 16.794], [10.246, 10.167, 18.201], [5.938, 9.382, 15.081], [9.724, 1.333, 22.189], [5.916, 1.333, 23.718], [7.06, 6.584, 23.292], [8.278, 3.049, 19.527], [3.108, 8.333, 23.663], [2.986, 6.716, 19.446], [3.108, 1.334, 23.658], [7.909, 6.496, 18.765], [8.355, 4.834, 23.662], [4.474, 4.834, 22.19], [1.322, 5.763, 19.592], [8.359, 8.333, 23.665], [8.308, 10.084, 21.708], [1.313, 4.258, 14.014], [5.587, 3.083, 21.904], [3.058, 6.583, 21.706], [5.916, 8.336, 23.716], [8.418, 3.71, 17.646], [0.335, 10.082, 21.903], [6.618, 4.183, 19.792], [4.476, 1.333, 22.187], [7.062, 10.083, 23.294], [5.587, 6.585, 21.902], [4.507, 10.018, 17.803], [9.382, 2.293, 15.931], [3.603, 6.008, 12.158], [9.59, 4.605, 20.057], [6.135, 7.079, 14.763], [3.329, 9.499, 14.83], [1.323, 3.385, 19.288], [1.365, 0.378, 14.562], [8.2, 4.392, 15.043], [4.96, 7.872, 13.252], [0.671, 2.558, 14.588], [5.543, 5.656, 17.898], [5.486, 2.562, 17.302], [6.206, 3.051, 14.601], [8.089, 9.58, 15.512], [7.865, 9.009, 13.322], [7.06, 0.446, 11.836], [10.341, 5.541, 14.313]]}, "structure_after_r2SCAN": {"cell_angstrom": [10.5, 10.5, 29.0], "elements": "Si O Si O Si O Si Si O O O Si O Si O O O Si O O O O Si O Si O O O O Si O O O O O O Si Si Si Si Si O O O O O Si O O O O O O O O O Si O O O Si Si O O O Si O Si O O Si Si O O Hf Hf O O Hf O Hf O O O O Hf Hf O Hf O Hf O O Hf O O O O O Hf O Hf O O O O Hf O O O O Hf O O Hf O O Hf Hf O O Hf O Hf Hf O Hf O O O Hf O O O Hf O O O O O O Hf Hf O O Ca Ca O Zr O Ca Ca O O O O O Ca Zr O Ca O", "tags": "010100001111110111111101100110010010111010000111100000100001010011010010121221122121122112221112211121211111221211112211122212121221221222121222111111111111111111", "positions_angstrom": [[3.743, 9.258, 7.378], [4.428, 4.587, 10.659], [0.996, 9.025, 6.537], [4.559, 1.943, 11.115], [5.669, 6.847, 7.544], [3.729, 0.395, 7.592], [1.188, 6.043, 6.217], [9.689, 3.949, 5.986], [9.738, 10.484, 15.185], [0.546, 2.042, 11.193], [7.932, 6.404, 13.302], [8.728, 1.337, 9.442], [1.296, 7.989, 10.495], [1.248, 3.471, 10.736], [6.398, 7.084, 8.97], [2.893, 4.968, 14.876], [4.921, 0.014, 12.762], [7.952, 3.657, 11.345], [0.274, 4.509, 9.981], [8.817, 0.229, 10.562], [7.068, 2.716, 12.318], [1.817, 4.277, 12.038], [3.985, 4.706, 6.339], [9.12, 4.247, 12.379], [4.084, 1.463, 12.576], [5.349, 4.508, 5.413], [6.988, 3.467, 7.247], [8.622, 2.829, 10.134], [2.513, 1.033, 12.466], [10.188, 5.199, 8.652], [9.614, 4.097, 7.613], [0.533, 2.135, 17.423], [8.946, 6.193, 8.936], [3.477, 3.138, 6.577], [0.703, 9.89, 12.289], [4.702, 2.614, 8.659], [4.726, 9.328, 13.881], [8.44, 7.753, 12.426], [4.109, 3.16, 10.07], [4.295, 1.884, 7.274], [8.942, 5.134, 13.715], [2.595, 9.152, 6.229], [4.532, 5.652, 7.589], [8.241, 4.316, 5.281], [0.747, 9.041, 8.148], [2.482, 3.015, 9.82], [0.964, 8.234, 12.084], [7.793, 7.599, 10.967], [2.109, 7.559, 12.911], [8.18, 1.117, 6.242], [0.695, 7.567, 5.87], [9.844, 1.242, 8.252], [0.072, 10.287, 6.049], [0.232, 5.026, 5.4], [1.88, 10.506, 10.037], [2.716, 5.594, 5.814], [6.854, 4.629, 6.095], [5.634, 1.477, 6.462], [7.288, 1.22, 8.653], [4.284, 2.365, 13.845], [9.772, 1.103, 6.6], [1.008, 0.645, 17.779], [5.046, 8.304, 7.042], [3.22, 8.6, 8.771], [7.315, 5.023, 10.657], [7.608, 6.413, 9.852], [6.85, 6.189, 6.605], [1.77, 9.028, 9.372], [0.929, 5.877, 7.828], [10.278, 2.436, 5.802], [1.331, 0.635, 11.404], [7.044, 1.832, 7.157], [7.266, 1.304, 18.982], [3.081, 3.119, 21.623], [6.226, 0.723, 17.346], [1.832, 6.611, 23.209], [5.935, 4.865, 23.633], [2.8, 6.806, 17.33], [3.495, 10.224, 19.511], [0.685, 4.862, 23.636], [1.832, 3.113, 23.209], [1.997, 0.904, 19.082], [8.33, 3.112, 21.623], [4.517, 1.511, 19.879], [7.275, 1.086, 15.687], [9.744, 8.361, 22.105], [7.082, 3.113, 23.21], [5.651, 5.213, 15.087], [4.014, 5.42, 16.414], [0.688, 8.362, 23.63], [4.494, 8.365, 22.105], [5.609, 10.115, 21.82], [1.872, 10.309, 16.671], [8.254, 5.625, 16.854], [2.438, 8.659, 18.893], [0.687, 1.364, 23.632], [8.329, 6.616, 21.623], [9.587, 1.482, 20.002], [10.016, 7.587, 12.367], [6.175, 6.279, 19.585], [3.128, 4.867, 23.581], [9.966, 6.523, 19.264], [0.358, 6.61, 21.82], [4.369, 5.18, 20.03], [4.774, 8.007, 19.928], [10.033, 6.164, 17.332], [8.757, 10.203, 19.297], [9.581, 8.399, 19.984], [0.36, 3.114, 21.819], [3.079, 10.112, 21.622], [4.595, 7.409, 15.893], [9.745, 4.861, 22.106], [3.31, 4.096, 17.949], [7.798, 7.402, 15.819], [4.87, 3.351, 18.959], [7.64, 9.7, 17.587], [8.379, 1.367, 23.581], [1.831, 10.112, 23.206], [3.252, 8.76, 16.685], [10.25, 10.199, 18.103], [5.96, 9.376, 14.97], [9.745, 1.364, 22.105], [5.937, 1.363, 23.635], [7.081, 6.614, 23.208], [8.301, 3.077, 19.448], [3.129, 8.363, 23.58], [3.003, 6.72, 19.348], [3.129, 1.365, 23.574], [7.941, 6.501, 18.718], [8.376, 4.864, 23.578], [4.494, 4.865, 22.106], [1.341, 5.788, 19.492], [8.38, 8.364, 23.581], [8.329, 10.115, 21.624], [1.353, 4.264, 13.965], [5.608, 3.114, 21.821], [3.08, 6.614, 21.623], [5.938, 8.366, 23.632], [8.468, 3.727, 17.579], [0.356, 10.112, 21.819], [6.641, 4.211, 19.701], [4.497, 1.363, 22.104], [7.083, 10.114, 23.21], [5.608, 6.616, 21.818], [4.527, 10.025, 17.698], [9.412, 2.304, 15.862], [3.567, 6.118, 11.979], [9.622, 4.632, 19.978], [6.155, 7.075, 14.661], [3.363, 9.515, 14.739], [1.337, 3.394, 19.174], [1.376, 0.393, 14.498], [8.243, 4.404, 14.993], [4.992, 7.876, 13.145], [0.701, 2.573, 14.524], [5.585, 5.736, 17.816], [5.524, 2.603, 17.264], [6.233, 3.052, 14.541], [8.1, 9.595, 15.451], [7.914, 9.012, 13.278], [7.107, 0.422, 11.82], [10.39, 5.56, 14.246]]}, "run_times": ["melt and quench of 2 cells with the learned potential PET-MAD, 64 runs (162 atoms): 1,955 to 5,903 s each on 4 vCPUs (AMD EPYC, Intel Xeon).", "r²SCAN relaxation, 127 runs (162 atoms): 81 to 926 s each on 16 vCPUs (AMD EPYC, Intel Xeon).", "HSE06 single point, 4 runs (162 atoms): 489 to 983 s each on 16 vCPUs (AMD EPYC, Intel Xeon)."]}